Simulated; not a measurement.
{"step": "CH3CHCH3* → CH3CHCH2* + H*", "face": "Ti₅Si₃(0001)", "about": "Part of a network of reactions for the thermal atomic layer deposition of Ti5Si3 on itself. The slab was cut from the crystal at rev-vdW-DF2's lattice (a = 7.444, c = 5.105 Å), and is 7.7 Å thick, with its lowest 53% of atoms held and Si and Ti outermost. In rev-vdW-DF2 it had the lowest surface energy of 13 endings of 3 low-index faces that aren't polar, each in its smallest cell, at chemical potentials midway between those of the film's equilibria with its two neighbouring solids. It's a magnet in rev-vdW-DF2, with up to 0.3 μB on an atom, and the learned potentials that proposed its structures take no spin. In rev-vdW-DF2's tests of this slab with Cl, CO and an adatom, a finer k-mesh than the energies' moved an energy of adsorption by up to 0.005 eV (0.2%), and more held layers by 0.08 eV (3.8%), where the percentages are of those energies' mean size. The moments lie in the slab's held underside, and the calculated crystal has none. They vary by a few μB a cell with the method and the k-mesh, at little cost in energy. r²SCAN+rVV10 would make the clean slab a stronger magnet, and 10 meV an atom lower than without spin, but that state isn't used.", "method": "Plane-wave PAW DFT in our DFT code. rev-vdW-DF2 made the structures and vibrations, from starts that learned potentials proposed, and r²SCAN+rVV10, optB88-vdW and RPBE are single points on those structures. optB88-vdW is close kin to rev-vdW-DF2, so their agreement shows little, and RPBE has no dispersion, so it binds large fragments too weakly. A star marks what is adsorbed. Each fragment is alone in its cell on a clean face, where a film that grows is crowded and rough. Energies are electronic, with no zero-point energy unless they say so. The slab is Ti54Si36, with its lowest 48 atoms held, in a cell of 1.44 nm² by 25 Å, with a dipole correction. Its k-mesh is 2×2 shifted for structures and 3×3 shifted for energies, which are extrapolated from a Gaussian smearing of 0.2 eV. Each energy had a search for lower electronic states. rev-vdW-DF2's also tested for a magnet, and the other methods have spin only where it found one. Wavenumbers are with the slab held still, so by the reduced mass the stretch of a bond to one of its atoms is too low, by up to about half where that atom is much the lighter. Reactants and products are each at their lowest found, and apart, from runs that aren't among those timed here. Atoms count as bonded within 1.22 times the sum of their covalent radii plus 0.1 Å, and hollows of different stacking aren't told apart.", "search": "The learned potential PET-MAD began 18 scans and 40 guesses with the bonds half made, and refined the lowest, which it also tried at 24 other places. Another learned potential climbed from 32 copies of the lowest tops. DFT tried 3 of the lowest paths, and a lower one may exist. Moves between sites and conformers are taken to be faster than the step. One calculator jumped between all these structures, which is the likely cause of any warning on its trajectory's energy.", "known_errors": ["Against 15 barriers of small molecules on Ru, Rh, Ir and NiAl, derived from measurements (three are those of functionals that match molecular beams, one of them RPBE), the mean absolute error was 0.41 eV (46% of the mean size) in rev-vdW-DF2, 0.50 (55%) in r²SCAN+rVV10, 0.35 (39%) in optB88-vdW and 0.16 (18%) in RPBE. On average rev-vdW-DF2 put the 7 from the gas 0.56 eV (77%) too low, the 5 splittings on the surface 0.29 eV (31%) too low and the 3 recombinations 0.28 eV (22%) too high. In rev-vdW-DF2, 29 differences between them of over 0.2 eV (0.87 on average) were 58% off, and 86% had the right sign. So rev-vdW-DF2 missed our pass mark (0.2 eV and 25%, with differences under 50% off and 85% right in sign). RPBE met it. Trends between faces are barely tested. No measured case had a halogen, a precursor or a large ligand, or was on Mo or a silicide.", "A random 162 steps were searched again on PET-MAD alone, about three times as hard and from another seed. In rev-vdW-DF2 its top was over 0.1 eV lower (about 14% of a typical barrier) in 24, and that much higher in 11. Only 10 of the lower ones were converged saddles that lead to the products, and those were at most 0.5 eV lower.", "As a test of the program alone, VASP made r²SCAN+rVV10 single points on the same structures for 1099 steps of smaller fragments without spin. Its barriers differed from our DFT code's by a mean 0.004 eV (0.6% of their mean size), and by at most 0.03."], "outcome": "The top is a saddle that was converged on DFT's forces, with a negative curvature along its mode. DFT relaxations from its two sides gave the structures before and after it. Those could stop at 0.05 eV/Å, so either may be a shelf and no true minimum.", "top_above_the_reactants_eV": {"rev-vdW-DF2": 0.82, "r²SCAN+rVV10": 0.87, "optB88-vdW": 0.86, "RPBE": 0.89, "range": "0.07 eV, 8% of their mean size (0.05 eV without RPBE)"}, "reaction_energy_eV": {"rev-vdW-DF2": -0.8, "r²SCAN+rVV10": -0.83, "optB88-vdW": -0.83, "RPBE": -0.82, "range": "0.03 eV, 4% of their mean size (0.03 eV without RPBE)", "signs": "agree"}, "rates": {"about": "By transition-state theory, at kT/h over the highest in free energy of the top and the two sides, with no tunnelling, diffusion or count of equivalent paths. Where two fragments meet, a constant is per site, and is to be multiplied by both coverages. The adsorbate's atoms vibrate harmonically on a rigid slab, with imaginary modes and those under 50 cm⁻¹ raised to that, which understates the entropy of what is loosely bound.", "°C": [200, 300, 400], "forward": {"rev-vdW-DF2_zero_point_change_to_the_top_eV": -0.16, "rev-vdW-DF2_prefactor_over_the_top_at_300_°C_per_s": "3.5e+12", "log10_rate_constant_per_s": {"rev-vdW-DF2": [5.5, 6.8, 7.7], "r²SCAN+rVV10": [5.0, 6.4, 7.3], "optB88-vdW": [5.1, 6.4, 7.4], "RPBE": [4.7, 6.1, 7.1], "range": [0.8, 0.7, 0.6], "range_without_RPBE": [0.5, 0.4, 0.4]}}, "backward": {"rev-vdW-DF2_zero_point_change_to_the_top_eV": -0.02, "rev-vdW-DF2_prefactor_over_the_top_at_300_°C_per_s": "2.8e+12", "log10_rate_constant_per_s": {"rev-vdW-DF2": [-4.6, -1.6, 0.5], "r²SCAN+rVV10": [-5.5, -2.3, -0.1], "optB88-vdW": [-5.3, -2.2, 0.0], "RPBE": [-5.6, -2.4, -0.2], "range": [1.0, 0.8, 0.7], "range_without_RPBE": [0.9, 0.7, 0.6]}}}, "in_rev-vdW-DF2": {"apart": {"CH3CHCH3*": "C to 1 Ti (×2); H to 1 Ti (×3); C to 3 Ti", "CH3CHCH2*": "C to 3 Ti; H to 1 Ti (×2); C to 1 Ti", "H*": "H to 3 Ti"}, "along_the_path": {"before": {"eV_against_the_top_on_the_structures_mesh": -0.82, "parting_C1–H2_Å": 1.13, "bonded": "C to 1 Ti (×2); H to 1 Ti (×3); C to 3 Ti"}, "top": {"eV_against_the_top_on_the_structures_mesh": 0.0, "parting_C1–H2_Å": 1.73, "bonded": "C to 1 Ti (×2); H to 1 Si and 1 Ti; C to 3 Ti; H to 1 Ti (×2)"}, "after": {"eV_against_the_top_on_the_structures_mesh": -0.02, "parting_C1–H2_Å": 2.0, "bonded": "C to 1 Ti (×2); H to 1 Si and 1 Ti; C to 3 Ti; H to 1 Ti (×2)"}}, "at_the_top": {"bonds_to_the_slab_Å": {"C1–Ti(s)": [2.18], "H2–Si(s)": [1.68], "H2–Ti(s)": [1.84], "C5–Ti(s)": [2.38, 2.38, 2.5], "H6–Ti(s)": [2.09], "C7–Ti(s)": [2.42], "H8–Ti(s)": [2.02]}, "own_bonds_Å": {"C1–C5": 1.51, "C5–C7": 1.54}, "bader_charge_e": -1.2, "bader_charges_e": {"C1": -0.27, "C5": -0.45, "C7": -0.07}, "work_function_eV": {"clean": 4.54, "with_it": 4.17}, "d_band_centre_of_the_bonded_atoms_when_clean_eV": 0.95, "moment_of_the_cell_μB": {"clean": 2.07, "with_it": 0.4}, "largest_move_of_a_slab_atom_Å": 0.2, "wavenumbers_cm-1": "376i 153 183 218 267 297 393 417 487 585 807 861 913 963 1005 1017 1049 1160 1246 1340 1358 1373 1437 1540 2563 2568 2952 2961 3026 3030", "structure_Å": "C1 0.00 0.00 2.11; H2 -1.32 -0.49 1.10; H3 -0.79 -0.12 2.86; H4 0.94 -0.47 2.45; C5 0.17 1.39 1.54; H6 -0.78 1.96 1.77; C7 1.32 2.13 2.27; H8 1.81 3.00 1.72; H9 0.92 2.66 3.15; H10 2.11 1.44 2.59; Ti(s) 0.13 -0.40 -0.04; Si(s) -2.41 -0.13 -0.14; Ti(s) -1.37 2.28 -0.20; Ti(s) 1.65 2.22 -0.13"}}, "doubts": ["Some of these results are doubtful; see the notes after them."], "notes_on_the_results": {"doubts": ["CH3CHCH3* has no spin in r²SCAN+rVV10, which would make the slab a stronger magnet. Its energy includes rev-vdW-DF2's change with spin less the clean slab's, of -0.03 eV.", "CH3CHCH3* had the program's warning on its electronic state: changed order, unconfirmed state.", "CH3CHCH2* has no spin in r²SCAN+rVV10, which would make the slab a stronger magnet. Its energy includes rev-vdW-DF2's change with spin less the clean slab's, of -0.03 eV.", "CH3CHCH2* had the program's warning on its electronic state: unconfirmed state.", "H* has no spin in r²SCAN+rVV10, which would make the slab a stronger magnet. Its energy includes rev-vdW-DF2's change with spin less the clean slab's, of -0.03 eV.", "H* had the program's warning on its electronic state: changed order, unconfirmed state.", "The top has no spin in r²SCAN+rVV10, which would make the slab a stronger magnet. Its energy includes rev-vdW-DF2's change with spin less the clean slab's, of -0.02 eV.", "The top had the program's warning on its electronic state: unconfirmed state."]}, "run_times": ["a search for a fragment's poses with the learned potential PET-MAD (100 atoms): 637 s on 16 vCPUs (AMD EPYC).", "a search for a step's saddles with the learned potential PET-MAD (100 atoms): 953 s on 16 vCPUs (AMD EPYC).", "rev-vdW-DF2 search for a saddle and its ends in our DFT code, with the learned potential PET-MAD choosing the steps (100 atoms): 3,352 s on 16 vCPUs (Intel Xeon).", "rev-vdW-DF2 relaxation of a slab in our DFT code (90 atoms): 360 s on 16 vCPUs (AMD EPYC).", "rev-vdW-DF2 single point on a slab in our DFT code, with a search for lower electronic states, 5 runs (90 to 100 atoms): 38 to 9,352 s each on 16 vCPUs (AMD EPYC, Intel Xeon).", "r²SCAN+rVV10 single point on a slab in our DFT code, with a search for lower electronic states, 2 runs (90 to 100 atoms): 230 to 334 s each on 16 vCPUs (AMD EPYC, Intel Xeon).", "optB88-vdW single point on a slab in our DFT code, with a search for lower electronic states, 2 runs (90 to 100 atoms): 889 to 1,685 s each on 16 vCPUs (AMD EPYC).", "RPBE single point on a slab in our DFT code, with a search for lower electronic states, 2 runs (90 to 100 atoms): 1,053 to 1,175 s each on 16 vCPUs (AMD EPYC, Intel Xeon).", "searches for saddles and their ends with a learned potential, and not DFT (100 atoms): 23 s on one shared H100.", "rev-vdW-DF2 force constants of an adsorbate by finite differences in our DFT code, 2 runs (100 atoms): 1,164 to 1,210 s each on 16 vCPUs (AMD EPYC)."]}